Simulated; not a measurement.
{"formula": "Ag3GaAl4", "space_group": "Pmn2_1", "property": "plasma frequency and Fermi velocity", "method": {"name": "r²SCAN", "program": "The DFT code and BoltzTraP2 26.3.1", "known_error": "In our tests on 28 metals, its plasma frequencies missed the measured ones by 13% in the median and were mostly too high, most of all in the magnets Fe and FeSn, at 1.7 and 2.6 times the measured."}, "notes": ["BoltzTraP2 interpolated the bands from 4114 irreducible k-points. The sums over the Fermi surface are at 300 K, without spin–orbit coupling. The plasma frequency is Drude's, unscreened. All electrons are taken to have one mean free path λ, which isn't calculated. Correlations that make electrons heavier are left out."], "values": {"plasma_frequency_eV": 5.15, "rms_fermi_velocity_1e5_m_per_s": 7.26, "resistivity_times_mean_free_path_1e-16_ohm_m2": 14.3, "lowest_plasma_frequency_eV": 4.75, "highest_plasma_frequency_eV": 5.67, "resistivity_times_mean_free_path_along_best_axis_1e-16_ohm_m2": 12.4, "resistivity_times_mean_free_path_along_worst_axis_1e-16_ohm_m2": 16.0}, "structure": {"cell": {"a": 8.193, "b": 4.655, "c": 7.3}, "sites": [["Ag", "2a", 0, 0.1138, 0], ["Ag", "4b", 0.1993, 0.1395, 0.3334], ["Ga", "2a", 0, 0.6268, 0.2104], ["Al", "2a", 0, 0.1244, 0.6274], ["Al", "2a", 0, 0.6105, 0.8316], ["Al", "4b", 0.1896, 0.6314, 0.5165]], "relaxed_in": "r²SCAN", "starting_structure": "a calculated one from the Alexandria database"}, "ground_state": {"method": "r²SCAN", "program": "dft", "energy_above_hull_meV_per_atom": 106, "magnetic_order": "none"}, "notes_on_the_results": {"notes": ["The plasma frequency is 5.67 eV along a, 4.98 along b and 4.75 along c, with a root mean square of 5.15. On their own k-mesh, these sums have 0.33 states per eV and atom at the Fermi level.", "The resistivity times λ is 12.4 × 10⁻¹⁶ Ω m² along a, 15.0 along b and 16.0 along c, with a harmonic mean of 14.3.", "The remaining notes are on the crystal's structure and ground state.", "The crystal's relaxation began in space group P2_1 with 16 atoms in the primitive cell, and ended within 0.03 Å of the higher symmetry of space group Pmn2_1."]}, "run_times": {"this_property": ["r²SCAN single point with band energies, 14 runs (16 atoms, 168 k-points): from 23 s (bands at 87 k-points) to 2.0 min (bands at 823 k-points) on 16 vCPUs (Intel Xeon), summing to 15 min.", "BoltzTraP2, band interpolation and Boltzmann transport, 4 runs (16 atoms, 8 bands): from 5 s (87 irreducible k-points) to 15 s (1,530 irreducible k-points) on 4 vCPUs (AMD EPYC), summing to 35 s.", "BoltzTraP2, band interpolation and Boltzmann transport (16 atoms, 8 bands, 4,114 irreducible k-points): 37 s on 32 vCPUs (AMD EPYC).", "Together these used 4.4 vCPU-hours."]}}